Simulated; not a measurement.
{"formula": "Tl2ScPuS4", "space_group": "P2/m", "property": "altermagnetism and spin splitting", "method": {"name": "r²SCAN+rVV10", "program": "dft", "known_error": "Its classing of a given order agreed with a second analysis for all 137 antiferromagnets in our tests, so it is as sure as the calculated order and structure."}, "notes": ["The values leave out spin–orbit coupling.", "The remaining notes are on the crystal's structure and ground state.", "A partly filled 5f shell has several states in r²SCAN, and a calculation can end in one that is up to 0.1 eV per atom above the lowest, with another gap and another ranking of the magnetic orders.", "The moments on plutonium are the spins alone, without the orbital moment, which opposes the spin and is usually as large or larger. The real moments on plutonium, and their order, may be quite different, or they may vanish. With five 5f electrons plutonium's real moment is about 1 μB at most, and with six it is zero, so a larger spin here doesn't mean a larger real moment.", "r²SCAN puts the filled 5f levels of plutonium too high and the empty ones too low, so the real gap may be much wider than r²SCAN's.", "With spin–orbit coupling a gap in r²SCAN+rVV10 is usually too narrow, so it needn't be nearer the real one than the gap without.", "r²SCAN+rVV10 can choose the wrong magnetic order, or give one to a crystal that really has none."], "values": {"is_altermagnet": false, "largest_spin_moment_within_a_sphere_μB": 4.67}, "structure": {"cell": {"a": 6.862, "b": 3.922, "c": 7.723, "beta": 106.69}, "sites": [["Tl", "1a", 0, 0, 0], ["Tl", "1e", 0.5, 0.5, 0], ["Sc", "1f", 0, 0.5, 0.5], ["Pu", "1g", 0.5, 0, 0.5], ["S", "2m", 0.2151, 0, 0.6923], ["S", "2n", 0.2493, 0.5, 0.301]], "relaxed_in": "r²SCAN+rVV10", "starting_structure": "a calculated one from the Alexandria database"}, "ground_state": {"method": "r²SCAN+rVV10", "program": "dft", "energy_above_hull_meV_per_atom": 19, "magnetic_order": "antiferromagnetic"}, "notes_on_the_results": {"notes": ["In the calculated order, spins are opposed in all of the Pu–Pu pairs at 3.92 Å. The real crystal's pattern can be another.", "It isn't an altermagnet, since a translation takes one spin's atoms to the other's, which makes the two spins' bands the same at every k-point. None of the orders that were searched is one."]}}